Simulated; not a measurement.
{"formula": "Y2ScPt2In3", "space_group": "Amm2", "property": "optical response and colour of a metal", "method": {"name": "r²SCAN", "program": "dft", "known_error": "In our tests on 21 metals, its reflectance near 633 nm missed the measured one by 4 percentage points in the median, but by 19 to 28 in copper, TiN and AuAl₂, and in an earlier test by 38 in VN."}, "notes": ["The spectrum is that of independent particles, without local fields or spin–orbit coupling. The free electrons' damping isn't calculated, but taken as 0.1 eV. The transitions between bands are smeared by 0.1 eV, and their lifetimes, which would smooth peaks and dips, are left out.", "A reflectance is a flat surface's at normal incidence, and the colour is that of its mirror reflection in daylight. They and ε are means over polarisations. The film is free-standing and has that mean ε, and the sunlight is AM1.5G. The sphere is far smaller than the wavelength, and a value for a range is a mean over photon energy.", "The lowest plasmon is taken as the first energy at which ε₁ rises through zero with an ε₂ under 2, or under 5 if that zero is sharp. The strongest peak of energy loss can lie far higher. Over 8 eV ε₁ often grazes zero, so the plasmon can be many eV wide, and another zero could have counted. Its energy hasn't been tested against measurement."], "values": {"unscreened_plasma_energy_of_free_electrons_eV": 3.92, "least_unscreened_plasma_energy_over_polarisations_eV": 2.84, "polarisation_of_plasmon_and_onset": "along a", "lowest_plasmon_eV": 12.52, "interband_onset_eV": null, "reflectance_percent": {"450 nm": 50, "550 nm": 55, "633 nm": 59, "650 nm": 59}, "permittivity_at_633_nm": {"ε1": -5.6, "ε2": 19}, "interband_ε2": {"0.5 eV": 47, "0.75 eV": 35, "1 eV": 48, "1.25 eV": 37, "1.5 eV": 28, "2 eV": 18, "3 eV": 13, "5 eV": 7.5}, "plasmonic_quality_−ε1/ε2_at_633_nm": 0.3, "colour_CIELAB": {"L*": 79, "a*": 0, "b*": 5, "C*": 5}, "sunlight_absorbed_by_an_opaque_piece_percent": 38, "daylight_through_a_10_nm_film_percent": 26, "width_of_hyperbolic_range_eV": 0.0, "absorption_of_a_small_sphere_in_water_um2_per_um3": {"400 to 700 nm": 18, "700 to 1350 nm": 4.5}, "mean_interband_ε2_from_800_to_2500_nm": 38}, "structure": {"cell": {"a": 3.544, "b": 13.263, "c": 7.594}, "sites": [["Y", "4d", 0, 0.2106, 0], ["Sc", "2a", 0, 0, 0.3656], ["Pt", "4e", 0.5, 0.1588, 0.2936], ["In", "2b", 0.5, 0, 0.026], ["In", "4e", 0.5, 0.1131, 0.6705]], "relaxed_in": "r²SCAN", "starting_structure": "a calculated one from the Open Quantum Materials Database"}, "ground_state": {"method": "r²SCAN", "program": "dft", "energy_above_hull_meV_per_atom": 34, "magnetic_order": "none"}, "notes_on_the_results": {"notes": ["The free electrons' plasma energy is 3.92 eV (5.4 along a, 3.0 along b and 2.8 along c). The plasmon is given for light polarised along a, where the crystal conducts best. With the transitions between bands, the lowest plasmon lies at 12.52 eV, where that polarisation's ε₁ rises through zero and ε₂, with the free electrons' part, is 0.79.", "Up to 8 eV, the mean ε₂ of the transitions between bands has a local peak of 48 at 1.0 eV. For light polarised along a, the ε₂ of the transitions between bands is already over 1 at 0.3 eV, the lowest energy that is looked at, so no onset is given. A clear window, in which it stays under 1 just above the plasmon, is looked for only where the plasmon lies under 5 eV.", "At 633 nm, depending on the polarisation, it reflects 52% along a, 62% along b and 61% along c, a contrast of 10 points.", "The absorption of a small sphere of it in water has no strong, clear peak between 0.5 and 5 eV, but rises to 73 μm² per μm³ by 5 eV. The sphere's plasmon needs ε₁ near −3.5 and a small ε₂.", "From 0.61 eV to 1.18 eV, ε₁ is negative for one polarisation and positive for another, and that is the widest of several such stretches. But to count as hyperbolic it has to be larger in size than ε₂ in both, and no such range is 0.05 eV wide. Within that stretch it comes nearest at 0.80 eV, where ε is −28 + 38i along a, 18 + 39i along b and 20 + 42i along c."]}, "run_times": {"this_property": ["r²SCAN single point with independent-particle optics (8 atoms, 336 k-points, 84-point k-mesh for the optics, 133 bands, k·p interpolation between the k-points): 82 s on 4 vCPUs (AMD EPYC)."]}}